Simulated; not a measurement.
{"formula": "LaP7", "space_group": "P2_1/c", "property": "dielectric response", "method": {"name": "r²SCAN perturbation theory, at 0 K", "program": "dft", "known_error": "In our tests against measurements, in r²SCAN, electronic permittivities of main-group and closed-shell compounds were typically 4% too high (65 crystals), and static ones under 20 were 4% off (85, mostly measured at room temperature)."}, "notes": ["In our tests on crystals that have gaps under 1.5 eV and no Pb or Bi, the electronic permittivity was up to 40% off.", "The indices and the reflectance, at normal incidence, hold well below the gap and above the vibrations, and the polarisability is by Clausius and Mossotti's relation. A single permittivity is a mean over directions, and the single index and the reflectance follow from the mean electronic permittivity. The principal indices are listed lowest first, and the birefringence is their spread.", "Tensors have x along a and y in the plane of a and b, and a Born tensor is that of the atom at its site's listed position, with a row for each direction of the field. An element's sites are numbered in the structure's order.", "The listed frequencies are harmonic, at Γ and transverse, with each degenerate set given once. Stability away from Γ wasn't calculated."], "caution": "Some of these results are doubtful; see the notes after them.", "structure": {"cell": {"a": 7.047, "b": 11.763, "c": 10.342, "beta": 129.55}, "sites": [["La", "4e", 0.1136, 0.1511, 0.2159], ["P", "4e", 0.1629, 0.0113, 0.5089], ["P", "4e", 0.2682, 0.6002, 0.6802], ["P", "4e", 0.2874, 0.7195, 0.2493], ["P", "4e", 0.2966, 0.6613, 0.0493], ["P", "4e", 0.3146, 0.0353, 0.9094], ["P", "4e", 0.3163, 0.189, 0.0286], ["P", "4e", 0.3621, 0.1136, 0.7375]], "relaxed_in": "r²SCAN", "starting_structure": "a calculated one from the Materials Project"}, "values": {"static_permittivity": 15.4, "electronic_permittivity": 12.5, "ionic_permittivity": 2.97, "refractive_index": 3.53, "principal_refractive_indices": [3.405, 3.579, 3.599], "birefringence": 0.194, "reflectance_below_the_gap": 0.312, "electronic_polarisability_Å3_per_formula_unit": 31.3, "static_permittivity_tensor": [[14.9, 0, 0.4], [0, 15.9, 0], [0.4, 0, 15.5]], "electronic_permittivity_tensor": [[11.6, 0, 0.1], [0, 13.0, 0], [0.1, 0, 12.8]], "born_charges_e": [{"site": "La", "mean": 3.69, "tensor": [[4.3, 0.63, 0.05], [0.08, 3.51, 0.22], [-0.17, 0.07, 3.27]]}, {"site": "P1", "mean": -0.05, "tensor": [[-0.34, -0.57, 0.73], [-0.42, 0.38, 0.21], [0.37, -0.05, -0.2]]}, {"site": "P2", "mean": -1.34, "tensor": [[-0.99, 0, -0.26], [-0.19, -1.47, 0.31], [-0.05, -0.15, -1.56]]}, {"site": "P3", "mean": 0.33, "tensor": [[-0.68, -0.36, 0.18], [-0.29, 0.4, -0.02], [0.11, 0.02, 1.27]]}, {"site": "P4", "mean": -1.23, "tensor": [[-1.25, -0.04, -0.6], [0.15, -1.03, 0.4], [-0.35, 0.3, -1.4]]}, {"site": "P5", "mean": -0.12, "tensor": [[-0.21, -0.6, -0.4], [-0.46, -0.17, -0.11], [-0.24, 0.12, 0.03]]}, {"site": "P6", "mean": -1.28, "tensor": [[-1.11, -0.05, 0.1], [-0.29, -0.96, 0.42], [0.12, 0.42, -1.76]]}, {"site": "P7", "mean": -0.01, "tensor": [[0.28, 0.65, 0.21], [0.7, -0.65, 0.11], [0.22, 0.16, 0.35]]}], "infrared_active_frequencies_cm-1": [82, 94, 96, 104, 108, 117, 119, 125, 130, 131, 137, 147, 151, 159, 165, 171, 176, 184, 199, 204, 212, 220, 221, 229, 240, 252, 265, 272, 278, 388, 389, 408, 408, 426, 427, 430, 433, 438, 441, 443, 444, 475, 475, 483, 485], "permittivity_that_each_adds": [0.0, 0.01, 0.01, 0.03, 0.05, 0.25, 0.34, 0.29, 0.01, 0.01, 0.66, 0.02, 0.11, 0.01, 0.05, 0.24, 0.01, 0.08, 0.06, 0.09, 0.05, 0.0, 0.03, 0.18, 0.01, 0.03, 0.05, 0.0, 0.1, 0.01, 0.0, 0.0, 0.05, 0.03, 0.0, 0.02, 0.0, 0.0, 0.01, 0.0, 0.0, 0.01, 0.0, 0.0, 0.02], "other_optical_frequencies_cm-1": [73, 77, 91, 93, 96, 107, 122, 137, 137, 137, 148, 160, 172, 173, 191, 194, 203, 208, 213, 213, 233, 239, 246, 252, 256, 264, 291, 301, 375, 377, 396, 400, 417, 422, 426, 427, 432, 435, 442, 445, 457, 458, 465, 468, 482, 487, 493, 493], "highest_polar_longitudinal_frequency_cm-1": 486}, "ground_state": {"method": "r²SCAN", "program": "dft", "energy_above_hull_meV_per_atom": 0, "magnetic_order": "none"}, "notes_on_the_results": {"notes": ["The k-mesh may be coarse for the vibrations. It wasn't refined further, since a small error in their forces would change the static permittivity by under 4%.", "The least direct gap is only 1.17 eV in r²SCAN, whose gaps are usually too narrow, so the electronic permittivity and the figures that grow with it may be too large. In our tests r²SCAN's ε∞ was 7% above measurement in GaAs, but 29% in Cu₂O, whose band edge has d states.", "Of the 2.97 that the ions add to the mean permittivity, 0.66 comes from the vibration at 137 cm⁻¹ (kinetic energy 60% P and 40% La), 0.34 from that at 119 cm⁻¹ (64% P and 36% La) and 0.29 from that at 125 cm⁻¹ (79% P and 21% La). The lowest vibration that adds 0.1 or more is at 117 cm⁻¹ (57% P and 43% La), and adds 0.25. The polar vibrations' mean frequency, weighted by what each adds and taken over inverse squares, is 148 cm⁻¹.", "The lowest optical vibration's kinetic energy is 63% La and 37% P, and the highest one's 100% P.", "The structure's symmetry forbids piezoelectricity.", "The remaining notes are on the crystal's structure and ground state.", "At its size, the gap in r²SCAN is typically 20 to 40% too narrow, by our tests, and can be under half the real one."]}, "run_times": {"this_property": ["r²SCAN DFPT Γ-point phonons, permittivity and Born charges with their ground state (32 atoms, 36 k-points, further k-points of its own for the field's response): 3.2 min on 16 vCPUs (AMD EPYC)."]}}